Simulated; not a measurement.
{"formula": "Ru2MnGa", "space_group": "P4/mmm", "property": "Mössbauer parameters", "of": {"nucleus": "99Ru"}, "method": {"name": "r²SCAN", "program": "dft", "known_error": "In our tests its isomer shifts missed 11 measured ones by 0.06 mm/s on average, of a range of 1.9."}, "notes": ["The parameters are for atoms at rest. Velocities are for the γ ray of 89.4 keV. The coupling is eQVzz, for the excited level's tabulated quadrupole moment Q of +231 mb (Stone, IAEA, INDC(NDS)-0833, 2021).", "The hyperfine field rests on the calculated magnetic order, leaves out its orbital and dipolar parts, which can be as large, and isn't given as a value. In our tests on two oxides, with parallel spins, it was 0.9 and 2.9 times the measured one.", "The isomer shift is against Ru metal, from the density at the nucleus by a straight line that is fitted to the measured shifts of 11 sites. Four of those are complex ions, which we calculated in salts of our own choice. We haven't compared this nucleus's calculated couplings with measured ones.", "The gradients are those of the magnetic state, whose order, uneven filling of the orbitals or slight distortion can give a site a gradient or an asymmetry that the structure's symmetry forbids.", "Where the asymmetry is near 1, the signs and Vzz's axis say little.", "The remaining notes are on the crystal's structure and ground state.", "r²SCAN can give a metal moments that are too large, or that the real one lacks, and can choose the wrong order."], "caution": "Some of these results are doubtful; see the notes after them.", "structure": {"cell": {"a": 4.223, "c": 3.002}, "sites": [["Ru", "2e", 0, 0.5, 0.5], ["Mn", "1a", 0, 0, 0], ["Ga", "1c", 0.5, 0.5, 0]], "relaxed_in": "r²SCAN", "starting_structure": "a calculated one from the Open Quantum Materials Database"}, "values": {"sites": {"Ru": {"isomer_shift_mm_per_s": -0.37, "quadrupole_coupling_mm_per_s": 0.14, "Vzz_1e21_V_per_m2": 1.83, "asymmetry": 0.89, "Vzz_axis": "at right angles to c", "contact_hyperfine_field_T": null}}}, "ground_state": {"method": "r²SCAN", "program": "dft", "energy_above_hull_meV_per_atom": 48, "magnetic_order": "antiferromagnetic"}, "notes_on_the_results": {"notes": ["At Ru, a coarser mesh of k-points changes the quadrupole coupling by 0.01 mm/s.", "At Ru the calculation gives a contact hyperfine field of zero.", "By Löwdin's projections, Ru's d orbitals hold 7.49 electrons, and dxy + dx²−y² − (dxz + dyz)/2 − dz² is +0.07, with z along the axis of Vzz. These counts move charge from anions to cations, so they compare only between sites with like neighbours, and to about 0.03 electron. A positive imbalance makes Vzz more positive, but uneven p orbitals, which aren't counted, often outweigh it.", "The remaining notes are on the crystal's structure and ground state.", "The crystal lies 48 meV per atom above another structure of this formula, one from the Materials Project in space group Fm-3m."]}, "run_times": {"this_property": ["r²SCAN single point with electric field gradients, 2 runs (8 atoms, spin-polarised): 14 s (12×12×12 k-mesh) and 25 s (16×16×16 k-mesh) on 16 vCPUs (Intel Xeon).", "r²SCAN single point (8 atoms, 2,048 k-points, spin-polarised): 19 s on 16 vCPUs (Intel Xeon).", "Together these used 15 vCPU-minutes."]}}